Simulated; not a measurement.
{"formula": "Ga3AlN4", "space_group": "Pm", "property": "infrared spectrum", "method": {"name": "r²SCAN, from the harmonic vibrations at Γ and the Born charges", "program": "dft", "known_error": "In our tests of r²SCAN on 200 measured infrared and Raman lines of 41 crystals, half of the frequencies were within 1.6% and nine in ten within 7%, soft ones worst, but no intensity was compared with a measurement."}, "notes": ["By symmetry, the optical modes are 14A′ + 7A″, seen in both Raman and infrared spectra.", "The lines are at their harmonic, transverse frequencies. Stability away from Γ wasn't calculated. Intensities are areas, averaged over directions and for a mole of the formula as it's written. A relative one has the largest as 100. Brackets give the direction of the field that is absorbed. Only the main shares of the kinetic energy are given. A line with no motion named may still stretch bonds.", "The remaining notes are on the crystal's structure and ground state.", "The gap in r²SCAN is typically 20 to 30% too narrow, by our tests."], "caution": "Some of these results are doubtful; see the notes after them.", "values": {"infrared_active_lines": 21, "strongest_line_cm-1": 557, "its_intensity_km_per_mol": 1911, "total_intensity_km_per_mol": 7476, "highest_polar_longitudinal_frequency_cm-1": 798, "lines": [{"frequency_cm-1": 144, "symmetry": "A″ (∥ b)", "relative_intensity": 0, "raman_active": true, "kinetic_energy": "Ga 89%"}, {"frequency_cm-1": 158, "symmetry": "A′ (⊥ b)", "relative_intensity": 0, "raman_active": true, "kinetic_energy": "Ga 78%"}, {"frequency_cm-1": 163, "symmetry": "A″ (∥ b)", "relative_intensity": 0, "raman_active": true, "kinetic_energy": "Ga 77%"}, {"frequency_cm-1": 199, "symmetry": "A′ (⊥ b)", "relative_intensity": 0, "raman_active": true, "kinetic_energy": "Ga 88%"}, {"frequency_cm-1": 252, "symmetry": "A″ (∥ b)", "relative_intensity": 0, "raman_active": true, "kinetic_energy": "Al 50%, Ga 30%, N 20%"}, {"frequency_cm-1": 264, "symmetry": "A′ (⊥ b)", "relative_intensity": 0, "raman_active": true, "kinetic_energy": "Ga 84%"}, {"frequency_cm-1": 318, "symmetry": "A′ (⊥ b)", "relative_intensity": 0, "raman_active": true, "kinetic_energy": "Ga 97%"}, {"frequency_cm-1": 404, "symmetry": "A′ (⊥ b)", "relative_intensity": 5, "raman_active": true, "kinetic_energy": "Al 44%, Ga 38%, N 18%"}, {"frequency_cm-1": 413, "symmetry": "A′ (⊥ b)", "relative_intensity": 7, "raman_active": true, "kinetic_energy": "Al 44%, Ga 38%, N 18%"}, {"frequency_cm-1": 557, "symmetry": "A′ (⊥ b)", "relative_intensity": 100, "raman_active": true, "kinetic_energy": "N 80%", "motion": "stretches Ga–N"}, {"frequency_cm-1": 566, "symmetry": "A″ (∥ b)", "relative_intensity": 10, "raman_active": true, "kinetic_energy": "N 88%", "motion": "stretches Ga–N"}, {"frequency_cm-1": 567, "symmetry": "A″ (∥ b)", "relative_intensity": 83, "raman_active": true, "kinetic_energy": "N 85%", "motion": "stretches Ga–N"}, {"frequency_cm-1": 567, "symmetry": "A′ (⊥ b)", "relative_intensity": 51, "raman_active": true, "kinetic_energy": "N 86%", "motion": "stretches Ga–N"}, {"frequency_cm-1": 588, "symmetry": "A′ (⊥ b)", "relative_intensity": 47, "raman_active": true, "kinetic_energy": "N 83%", "motion": "stretches Ga–N"}, {"frequency_cm-1": 605, "symmetry": "A″ (∥ b)", "relative_intensity": 3, "raman_active": true, "kinetic_energy": "N 90%", "motion": "stretches Ga–N"}, {"frequency_cm-1": 630, "symmetry": "A′ (⊥ b)", "relative_intensity": 43, "raman_active": true, "kinetic_energy": "N 71%, Al 28%", "motion": "stretches Al–N"}, {"frequency_cm-1": 656, "symmetry": "A′ (⊥ b)", "relative_intensity": 4, "raman_active": true, "kinetic_energy": "N 94%", "motion": "stretches Ga–N"}, {"frequency_cm-1": 657, "symmetry": "A″ (∥ b)", "relative_intensity": 29, "raman_active": true, "kinetic_energy": "N 73%, Al 27%", "motion": "stretches Al–N"}, {"frequency_cm-1": 699, "symmetry": "A′ (⊥ b)", "relative_intensity": 4, "raman_active": true, "kinetic_energy": "N 91%", "motion": "stretches Ga–N"}, {"frequency_cm-1": 709, "symmetry": "A′ (⊥ b)", "relative_intensity": 2, "raman_active": true, "kinetic_energy": "N 98%", "motion": "stretches Ga–N"}, {"frequency_cm-1": 716, "symmetry": "A′ (⊥ b)", "relative_intensity": 4, "raman_active": true, "kinetic_energy": "N 95%"}]}, "structure": {"cell": {"a": 5.139, "b": 3.163, "c": 5.477, "beta": 90.04}, "sites": [["Ga", "1a", 0, 0, 0], ["Ga", "1a", 0.4994, 0, 0.6653], ["Ga", "1b", 0.0001, 0.5, 0.4964], ["Al", "1b", 0.4987, 0.5, 0.1642], ["N", "1a", 0.3819, 0, 0.0055], ["N", "1a", 0.879, 0, 0.6653], ["N", "1b", 0.3798, 0.5, 0.4909], ["N", "1b", 0.8675, 0.5, 0.1642]], "relaxed_in": "r²SCAN", "starting_structure": "a calculated one from the Materials Project"}, "ground_state": {"method": "r²SCAN", "program": "dft", "energy_above_hull_meV_per_atom": 4, "magnetic_order": "none"}, "notes_on_the_results": {"notes": ["The second strongest line, at 567 cm⁻¹, is 83% as strong as the strongest, so a small error could make them change places.", "The Born charges, as means over directions and each element's atoms, are 2.65 for Ga, 2.62 for Al and −2.64 for N.", "The remaining notes are on the crystal's structure and ground state.", "An estimate puts this formula's other structure higher. It rests on a stored DFT result in the DFT code's r²SCAN."]}, "run_times": {"this_property": ["r²SCAN DFPT Γ-point phonons, permittivity and Born charges with their ground state (8 atoms, 168 k-points, further k-points of its own for the field's response): 50 s on 4 vCPUs (Intel Xeon Platinum 8488C)."]}}